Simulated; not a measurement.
{"series": "Wet etching of GaF₂(H₂O)–NHGa(OH)₂(H₂O), with 3 further water molecules", "what_changes": "the etchant", "about": "These values are gathered from the members' own records, and the series may have further members that aren't given here. A pair of members is compared in the methods that have both. The methods disagree on it if two put it in opposite orders, each by more than any stated margin, and it's otherwise too close to tell if one is within that margin. Signs are counted likewise. A percentage is null where the mean size is within the margin. Agreement between methods doesn't show that they're right.", "quantities": [{"quantity": "the free-energy barrier at 25 °C, in kJ/mol, as the largest rise from the separate reactants, their complex or an intermediate", "methods_and_checks": ["Each cluster is a free molecule, whose name gives the bond that breaks after a dash, or as atoms 1 and 2 of its SMILES, and one step's rate isn't a film's etch rate. The functionals' values are def2-TZVPD single points by PySCF 2.15.1, in SMD water unless another continuum is named, on B3LYP-D4's structures, which a learned potential proposed, and with B3LYP-D4's vibrations. Any CCSD(T) is Psi4 1.11's DLPNO, with MP2's correction to the basis limit and ωB97M-V's solvation. The separate reactants are the cluster alone, and the etchant with its waters, each at 1 mol/L but for water, which is pure. Every method's barrier is along the path whose top is the lowest found by ωB97M-V, though it may start from a minimum beside that path, and every method's highest free energy is on that same path, which needn't be the lowest by the other methods. These calculations missed their check against measurements. ωB97M-V's barriers are 13 kJ/mol (17%) off on average for molecules in water, and order 49 of 53 clearly different pairs rightly, but its differences are about as far off as the measured ones are large. Against films' etch rates it's 27 kJ/mol (30%) off for Si, Ge and their compounds, and 44 (54%) too low for metals' oxides. It orders only 24 of 35 clear pairs of films rightly, and wrongly makes nitride faster than silica in dilute HF, and Ge slower than Si in H₂O₂.", "A metal starts with at most four neighbours here, fewer than it has in many solids, and so may react far more easily than its film. Its levels include its uptake of water, which is taken to be fast, so they aren't like for like with a nonmetal's. It can take up only the case's own few waters, which it shares with any second metal, so it may still have too few.", {"for": ["OH⁻", "H₃O⁺ (hydrolysis)"], "about": "Water's own path also runs in such a bath, so a barrier above water's doesn't mean that this etchant slows the step."}, {"for": ["HF with H₃O⁺", "HCl"], "about": "The etchant's parts start together, and the cost of bringing them together from a dilute bath is left out."}], "members": [{"member": "water", "note": "Hydrolysis. The cluster's form has NH₂(Ga)(Ga) and OH(Ga) in place of the named form's NH(Ga)(Ga) and OH₂(Ga), since none was found that is clearly lower by ωB97M-V.", "ωB97M-V": 56.6, "PBE0-D3(BJ)": 54.7, "r²SCAN-D4": 58.9, "LC-ωPBE-D3(BJ)": 57.2, "ωB97M-V in C-PCM": 40.9}, {"member": "OH⁻", "note": "Hydrolysis. The cluster's form has NH₂(Ga)(Ga) and OH(Ga) in place of the named form's NH(Ga)(Ga) and OH₂(Ga), since none was found that is clearly lower by ωB97M-V.", "ωB97M-V": 52.6, "PBE0-D3(BJ)": 49.7, "r²SCAN-D4": 53.6, "LC-ωPBE-D3(BJ)": 53.0, "ωB97M-V in C-PCM": 44.5}, {"member": "H₃O⁺ (hydrolysis)", "note": "Hydrolysis. The cluster's form has NH₂(Ga)(Ga) and OH(Ga) in place of the named form's NH(Ga)(Ga) and OH₂(Ga), since none was found that is clearly lower by ωB97M-V.", "ωB97M-V": 79.8, "PBE0-D3(BJ)": 67.9, "r²SCAN-D4": 77.4, "LC-ωPBE-D3(BJ)": 77.3, "ωB97M-V in C-PCM": 85.5}, {"member": "F⁻", "note": "Binding first. The cluster's form has NH₂(Ga)(Ga) and OH(Ga) in place of the named form's NH(Ga)(Ga) and OH₂(Ga), since none was found that is clearly lower by ωB97M-V.", "ωB97M-V": 60.6, "PBE0-D3(BJ)": 49.0, "r²SCAN-D4": 59.2, "LC-ωPBE-D3(BJ)": 59.5, "ωB97M-V in C-PCM": 59.3}, {"member": "HF₂⁻", "note": "Binding first. The cluster's form has NH₂(Ga)(Ga) and OH(Ga) in place of the named form's NH(Ga)(Ga) and OH₂(Ga), since none was found that is clearly lower by ωB97M-V. Its record lists a doubt.", "ωB97M-V": 56.5, "PBE0-D3(BJ)": 64.4, "r²SCAN-D4": 60.4, "LC-ωPBE-D3(BJ)": 60.6, "ωB97M-V in C-PCM": 44.1}, {"member": "HF with H₃O⁺", "note": "Binding first. Its zero leaves out the coming together of HF and H₃O⁺ from a dilute bath, whose free energy is +21 kJ/mol by ωB97M-V at 1 mol/L, from three waters round each. The cluster's form has NH₂(Ga)(Ga) and OH(Ga) in place of the named form's NH(Ga)(Ga) and OH₂(Ga), since none was found that is clearly lower by ωB97M-V.", "ωB97M-V": 60.6, "PBE0-D3(BJ)": 66.8, "r²SCAN-D4": 61.0, "LC-ωPBE-D3(BJ)": 66.3, "ωB97M-V in C-PCM": 47.2}, {"member": "H₃PO₄", "note": "Binding first. The cluster's form has NH₂(Ga)(Ga) and OH(Ga) in place of the named form's NH(Ga)(Ga) and OH₂(Ga), since none was found that is clearly lower by ωB97M-V.", "ωB97M-V": 70.4, "PBE0-D3(BJ)": 62.1, "r²SCAN-D4": 65.7, "LC-ωPBE-D3(BJ)": 69.4, "ωB97M-V in C-PCM": 82.9}, {"member": "HCl", "note": "Binding first. Its zero leaves out the coming together of Cl⁻ and H₃O⁺ from a dilute bath, whose free energy is +22 kJ/mol by ωB97M-V at 1 mol/L, from three waters round each. The cluster's form has NH₂(Ga)(Ga) and OH(Ga) in place of the named form's NH(Ga)(Ga) and OH₂(Ga), since none was found that is clearly lower by ωB97M-V.", "ωB97M-V": 58.0, "PBE0-D3(BJ)": 73.1, "r²SCAN-D4": 57.7, "LC-ωPBE-D3(BJ)": 69.1, "ωB97M-V in C-PCM": 57.5}, {"member": "H₂O₂, keeping its O–O bond", "note": "Binding first. The cluster's form has NH₂(Ga)(Ga) and OH(Ga) in place of the named form's NH(Ga)(Ga) and OH₂(Ga), since none was found that is clearly lower by ωB97M-V.", "ωB97M-V": 72.6, "PBE0-D3(BJ)": 75.0, "LC-ωPBE-D3(BJ)": 81.2, "ωB97M-V in C-PCM": 73.5}]}, {"quantity": "the path's highest free energy above the separate reactants at 25 °C, in kJ/mol", "methods_and_checks": ["Each cluster is a free molecule, whose name gives the bond that breaks after a dash, or as atoms 1 and 2 of its SMILES, and one step's rate isn't a film's etch rate. The functionals' values are def2-TZVPD single points by PySCF 2.15.1, in SMD water unless another continuum is named, on B3LYP-D4's structures, which a learned potential proposed, and with B3LYP-D4's vibrations. Any CCSD(T) is Psi4 1.11's DLPNO, with MP2's correction to the basis limit and ωB97M-V's solvation. The separate reactants are the cluster alone, and the etchant with its waters, each at 1 mol/L but for water, which is pure. Every method's barrier is along the path whose top is the lowest found by ωB97M-V, though it may start from a minimum beside that path, and every method's highest free energy is on that same path, which needn't be the lowest by the other methods. These calculations missed their check against measurements. ωB97M-V's barriers are 13 kJ/mol (17%) off on average for molecules in water, and order 49 of 53 clearly different pairs rightly, but its differences are about as far off as the measured ones are large. Against films' etch rates it's 27 kJ/mol (30%) off for Si, Ge and their compounds, and 44 (54%) too low for metals' oxides. It orders only 24 of 35 clear pairs of films rightly, and wrongly makes nitride faster than silica in dilute HF, and Ge slower than Si in H₂O₂.", "A metal starts with at most four neighbours here, fewer than it has in many solids, and so may react far more easily than its film. Its levels include its uptake of water, which is taken to be fast, so they aren't like for like with a nonmetal's. It can take up only the case's own few waters, which it shares with any second metal, so it may still have too few.", {"for": ["OH⁻", "H₃O⁺ (hydrolysis)"], "about": "Water's own path also runs in such a bath, so a barrier above water's doesn't mean that this etchant slows the step."}, {"for": ["HF with H₃O⁺", "HCl"], "about": "The etchant's parts start together, and the cost of bringing them together from a dilute bath is left out."}], "members": [{"member": "water", "ωB97M-V": 48.3, "PBE0-D3(BJ)": 45.2, "r²SCAN-D4": 37.9, "LC-ωPBE-D3(BJ)": 53.4, "ωB97M-V in C-PCM": 32.7}, {"member": "OH⁻", "ωB97M-V": -6.7, "PBE0-D3(BJ)": -1.9, "r²SCAN-D4": -11.0, "LC-ωPBE-D3(BJ)": 5.2, "ωB97M-V in C-PCM": -30.2}, {"member": "H₃O⁺ (hydrolysis)", "ωB97M-V": 48.9, "PBE0-D3(BJ)": 57.3, "r²SCAN-D4": 42.2, "LC-ωPBE-D3(BJ)": 64.3, "ωB97M-V in C-PCM": 48.8}, {"member": "F⁻", "ωB97M-V": 40.2, "PBE0-D3(BJ)": 43.8, "r²SCAN-D4": 31.3, "LC-ωPBE-D3(BJ)": 56.2, "ωB97M-V in C-PCM": 22.9}, {"member": "HF₂⁻", "ωB97M-V": 28.7, "PBE0-D3(BJ)": 37.1, "r²SCAN-D4": 15.7, "LC-ωPBE-D3(BJ)": 45.6, "ωB97M-V in C-PCM": 27.1}, {"member": "HF with H₃O⁺", "ωB97M-V": 2.0, "PBE0-D3(BJ)": 26.3, "r²SCAN-D4": 3.4, "LC-ωPBE-D3(BJ)": 26.2, "ωB97M-V in C-PCM": -6.5}, {"member": "H₃PO₄", "ωB97M-V": 20.3, "PBE0-D3(BJ)": 24.1, "r²SCAN-D4": 6.8, "LC-ωPBE-D3(BJ)": 29.6, "ωB97M-V in C-PCM": 26.4}, {"member": "HCl", "ωB97M-V": 12.5, "PBE0-D3(BJ)": 32.3, "r²SCAN-D4": 11.3, "LC-ωPBE-D3(BJ)": 31.1, "ωB97M-V in C-PCM": 1.1}, {"member": "H₂O₂, keeping its O–O bond", "ωB97M-V": 63.7, "LC-ωPBE-D3(BJ)": 81.2, "ωB97M-V in C-PCM": 58.5}]}, {"quantity": "the free energy of the whole reaction with the neutral reagent, between separate molecules with no explicit water at 25 °C, in kJ/mol", "methods_and_checks": ["Each cluster is a free molecule, whose name gives the bond that breaks after a dash, or as atoms 1 and 2 of its SMILES, and one step's rate isn't a film's etch rate. The functionals' values are def2-TZVPD single points by PySCF 2.15.1, in SMD water unless another continuum is named, on B3LYP-D4's structures, which a learned potential proposed, and with B3LYP-D4's vibrations. Any CCSD(T) is Psi4 1.11's DLPNO, with MP2's correction to the basis limit and ωB97M-V's solvation. The separate reactants are the cluster alone, and the etchant with its waters, each at 1 mol/L but for water, which is pure.", "Against eight measured equilibria, ωB97M-V's net reactions are 28 kJ/mol (109%) too favourable for the four in which HF replaces a borate's OH, and 6 (47%) off on average for the rest.", {"for": ["HF"], "about": "Against the NBS tables (Wagman et al., J. Phys. Chem. Ref. Data 11, Suppl. 2, 1982), ωB97M-V in SMD hydrates a lone HF 14 kJ/mol (43%) too weakly, and a water 4 kJ/mol (16%) too strongly, which by itself makes the side with HF too high."}], "members": [{"member": "water", "note": "The form of [OH][Ga]([OH])(<-[OH2])[NH][Ga](<-[OH2])([F])[F] that is used has NH₂(Ga)(Ga) and OH(Ga) in place of the named form's NH(Ga)(Ga) and OH₂(Ga), since none was found that is clearly lower by ωB97M-V. The form of [NH2][Ga]([OH])([OH])<-[OH2] that is used has NH₃(Ga) and OH(Ga) in place of the named form's NH₂(Ga) and OH₂(Ga), since none was found that is clearly lower by ωB97M-V.", "ωB97M-V": -3.0, "PBE0-D3(BJ)": 3.1, "r²SCAN-D4": -1.1, "LC-ωPBE-D3(BJ)": 0.4, "CCSD(T)": -5.3, "ωB97M-V in C-PCM": 2.5}, {"member": "HF", "note": "The form of [OH][Ga]([OH])(<-[OH2])[NH][Ga](<-[OH2])([F])[F] that is used has NH₂(Ga)(Ga) and OH(Ga) in place of the named form's NH(Ga)(Ga) and OH₂(Ga), since none was found that is clearly lower by ωB97M-V. The form of [NH2][Ga]([OH])([OH])<-[OH2] that is used has NH₃(Ga) and OH(Ga) in place of the named form's NH₂(Ga) and OH₂(Ga), since none was found that is clearly lower by ωB97M-V.", "ωB97M-V": -34.6, "PBE0-D3(BJ)": -27.6, "r²SCAN-D4": -34.3, "LC-ωPBE-D3(BJ)": -32.1, "CCSD(T)": -33.9, "ωB97M-V in C-PCM": -24.8}, {"member": "H₃PO₄", "note": "The form of [OH][Ga]([OH])(<-[OH2])[NH][Ga](<-[OH2])([F])[F] that is used has NH₂(Ga)(Ga) and OH(Ga) in place of the named form's NH(Ga)(Ga) and OH₂(Ga), since none was found that is clearly lower by ωB97M-V. The form of [NH2][Ga]([OH])([OH])<-[OH2] that is used has NH₃(Ga) and OH(Ga) in place of the named form's NH₂(Ga) and OH₂(Ga), since none was found that is clearly lower by ωB97M-V.", "ωB97M-V": -30.0, "PBE0-D3(BJ)": -27.2, "r²SCAN-D4": -30.1, "LC-ωPBE-D3(BJ)": -29.3, "CCSD(T)": -31.3, "ωB97M-V in C-PCM": -28.9}, {"member": "HCl", "note": "The form of [OH][Ga]([OH])(<-[OH2])[NH][Ga](<-[OH2])([F])[F] that is used has NH₂(Ga)(Ga) and OH(Ga) in place of the named form's NH(Ga)(Ga) and OH₂(Ga), since none was found that is clearly lower by ωB97M-V. The form of [NH2][Ga]([OH])([OH])<-[OH2] that is used has NH₃(Ga) and OH(Ga) in place of the named form's NH₂(Ga) and OH₂(Ga), since none was found that is clearly lower by ωB97M-V.", "ωB97M-V": -61.5, "PBE0-D3(BJ)": -58.6, "r²SCAN-D4": -59.3, "LC-ωPBE-D3(BJ)": -57.0, "CCSD(T)": -62.0, "ωB97M-V in C-PCM": -51.7}, {"member": "H₂O₂, keeping its O–O bond", "note": "The form of [OH][Ga]([OH])(<-[OH2])[NH][Ga](<-[OH2])([F])[F] that is used has NH₂(Ga)(Ga) and OH(Ga) in place of the named form's NH(Ga)(Ga) and OH₂(Ga), since none was found that is clearly lower by ωB97M-V. The form of [NH2][Ga]([OH])([OH])<-[OH2] that is used has NH₃(Ga) and OH(Ga) in place of the named form's NH₂(Ga) and OH₂(Ga), since none was found that is clearly lower by ωB97M-V.", "ωB97M-V": 13.2, "PBE0-D3(BJ)": 20.4, "r²SCAN-D4": 12.7, "LC-ωPBE-D3(BJ)": 18.4, "CCSD(T)": 10.0, "ωB97M-V in C-PCM": 19.4}], "agreement": {"margin": 4.0, "all methods": {"on_each_member's_sign": {"agree": 4, "disagree": 0, "too_close_to_tell": 1}, "on_each_pair's_order": {"agree": 9, "disagree": 1}}, "PBE0-D3(BJ) against ωB97M-V": {"on_each_member's_sign": {"agree": 4, "disagree": 0, "too_close_to_tell": 1}, "on_each_pair's_order": {"agree": 9, "disagree": 0, "too_close_to_tell": 1}, "mean_difference": 5.2, "mean_absolute_difference_as_percent_of_the_mean_size": 18.3, "mean_absolute_difference_in_changes_between_members_as_percent_of_their_mean_size": 7.1}, "r²SCAN-D4 against ωB97M-V": {"on_each_member's_sign": {"agree": 4, "disagree": 0, "too_close_to_tell": 1}, "on_each_pair's_order": {"agree": 10, "disagree": 0}, "mean_difference": 0.76, "mean_absolute_difference_as_percent_of_the_mean_size": 3.5, "mean_absolute_difference_in_changes_between_members_as_percent_of_their_mean_size": 4.1}, "LC-ωPBE-D3(BJ) against ωB97M-V": {"on_each_member's_sign": {"agree": 4, "disagree": 0, "too_close_to_tell": 1}, "on_each_pair's_order": {"agree": 9, "disagree": 0, "too_close_to_tell": 1}, "mean_difference": 3.26, "mean_absolute_difference_as_percent_of_the_mean_size": 11.5, "mean_absolute_difference_in_changes_between_members_as_percent_of_their_mean_size": 6.1}, "CCSD(T) against ωB97M-V": {"on_each_member's_sign": {"agree": 4, "disagree": 0, "too_close_to_tell": 1}, "on_each_pair's_order": {"agree": 9, "disagree": 0, "too_close_to_tell": 1}, "mean_difference": -1.32, "mean_absolute_difference_as_percent_of_the_mean_size": 5.6, "mean_absolute_difference_in_changes_between_members_as_percent_of_their_mean_size": 5.3}, "ωB97M-V in C-PCM against ωB97M-V": {"on_each_member's_sign": {"agree": 4, "disagree": 0, "too_close_to_tell": 1}, "on_each_pair's_order": {"agree": 9, "disagree": 1}, "mean_difference": 6.48, "mean_absolute_difference_as_percent_of_the_mean_size": 22.8, "mean_absolute_difference_in_changes_between_members_as_percent_of_their_mean_size": 12.0}}}]}